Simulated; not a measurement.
{"formula": "Co13Ni2", "space_group": "P-1", "property": "electric field gradients and quadrupole couplings", "method": {"name": "r²SCAN", "program": "our DFT code", "known_error": "In our tests on 74 crystals, none a known magnet or with a U, 83 quadrupole couplings lay typically 10% from the measured ones, but small ones can be far off, and in four salts with nearly degenerate d orbitals Fe's Mössbauer splittings were mostly 1.6 to 3 times too large."}, "notes": ["The gradients are for atoms at rest. Vzz is the tensor's principal value of largest size. A coupling is the size of eQVzz/h, for the isotope's tabulated quadrupole moment Q (Stone, IAEA, INDC(NDS)-0833, 2021). A site's number counts its element's sites in the structure's order.", "The gradient at Ni is less sure than the known error says. In our repeats of gradients over 0.3 × 10²¹ V/m² that passed our other checks, our DFT code's and VASP's sizes differed by over a quarter at 17 of 48 sites of Ni and 12 of 44 of Ir, against 4% of all others.", "The gradients are those of the magnetic state, whose order, uneven filling of the orbitals or slight distortion can give a site a gradient or an asymmetry that the structure's symmetry forbids. Where it makes a site's atoms differ, the largest is given. An NQR line leaves out the hyperfine field of that order, which would split it.", "The remaining notes are on the crystal's structure and ground state.", "r²SCAN puts the magnetic metals Cr, Fe and Co too low in energy beside many of their compounds, so one that has been made can seem unstable, most of all where that element is among its competing phases.", "r²SCAN can give a metal moments that are too large, or that the real one lacks, and can choose the wrong order."], "caution": "Some of these results are doubtful; see the notes after them.", "values": {"sites": {"Co1": {"Vzz_1e21_V_per_m2": -1.32, "asymmetry": 0.19, "Vzz_axis": "at 57° to its shortest bond (to Co)", "isotope": "59Co", "quadrupole_coupling_size_MHz": 13.4, "highest_NQR_line_MHz": 2.85}, "Co2": {"Vzz_1e21_V_per_m2": -0.75, "asymmetry": 0.64, "Vzz_axis": "at 41° to its shortest bond (to Co)", "isotope": "59Co", "quadrupole_coupling_size_MHz": 7.58, "highest_NQR_line_MHz": 1.55}, "Co3": {"Vzz_1e21_V_per_m2": -0.75, "asymmetry": 0.93, "Vzz_axis": "at 25° to its shortest bond (to Co)", "isotope": "59Co", "quadrupole_coupling_size_MHz": 7.58, "highest_NQR_line_MHz": 1.47}, "Co4": {"Vzz_1e21_V_per_m2": 1.01, "asymmetry": 0.7, "Vzz_axis": "at 58° to its shortest bond (to Co)", "isotope": "59Co", "quadrupole_coupling_size_MHz": 10.3, "highest_NQR_line_MHz": 2.08}, "Co5": {"Vzz_1e21_V_per_m2": -1.07, "asymmetry": 0.21, "Vzz_axis": "at 45° to its shortest bond (to Co)", "isotope": "59Co", "quadrupole_coupling_size_MHz": 10.9, "highest_NQR_line_MHz": 2.32}, "Co6": {"Vzz_1e21_V_per_m2": 0.97, "asymmetry": 0.94, "Vzz_axis": "at 21° to its shortest bond (to Co)", "isotope": "59Co", "quadrupole_coupling_size_MHz": 9.89, "highest_NQR_line_MHz": 1.92}, "Co7": {"Vzz_1e21_V_per_m2": 1.25, "asymmetry": 0.44, "Vzz_axis": "at 62° to its shortest bond (to Co)", "isotope": "59Co", "quadrupole_coupling_size_MHz": 12.7, "highest_NQR_line_MHz": 2.67}, "Ni": {"Vzz_1e21_V_per_m2": 0.46, "asymmetry": 0.65, "isotope": "61Ni", "quadrupole_coupling_size_MHz": 1.82, "highest_NQR_line_MHz": 0.973}}}, "structure": {"cell": {"a": 4.642, "b": 6.092, "c": 6.256, "alpha": 72.1, "beta": 82.29, "gamma": 78.19}, "sites": [["Co", "1a", 0, 0, 0], ["Co", "2i", 0.1431, 0.4017, 0.6635], ["Co", "2i", 0.0674, 0.2045, 0.331], ["Co", "2i", 0.1985, 0.6027, 1.0032], ["Co", "2i", 0.3247, -0.0006, 0.6638], ["Co", "2i", 0.466, 0.398, 0.3293], ["Co", "2i", 0.3974, 0.1971, 1.0049], ["Ni", "2i", 0.2682, 0.8, 0.3334]], "relaxed_in": "r²SCAN", "starting_structure": "a calculated one from the Alexandria database"}, "ground_state": {"method": "r²SCAN", "program": "our DFT code", "energy_above_hull_meV_per_atom": 22, "magnetic_order": "ferromagnetic"}, "notes_on_the_results": {"notes": ["By Löwdin's projections, Co1's d orbitals hold 7.72 electrons, and dxy + dx²−y² − (dxz + dyz)/2 − dz² is −0.05, with z along the axis of Vzz; Co5's d orbitals hold 7.71 electrons, and dxy + dx²−y² − (dxz + dyz)/2 − dz² is −0.04, with z along the axis of Vzz; Co7's d orbitals hold 7.71 electrons, and dxy + dx²−y² − (dxz + dyz)/2 − dz² is +0.04, with z along the axis of Vzz. These counts move charge from anions to cations, so they compare only between sites with like neighbours, and to about 0.03 electron. A positive imbalance makes Vzz more positive, but uneven p orbitals, which aren't counted, often outweigh it.", "At Ni, a coarser mesh of k-points may change the gradient by up to a quarter, or by 0.04 × 10²¹ V/m² where it is small.", "Where the asymmetry is near 1, Vzz's sign and axis say little.", "The remaining notes are on the crystal's structure and ground state.", "The crystal's relaxation moved far from the starting structure."]}, "run_times": {"this_property": ["Our DFT code, r²SCAN single point with electric field gradients, 2 runs (15 atoms, spin-polarised): 3.4 min (539 k-points) and 7.4 min (1,260 k-points) on 16 vCPUs (AMD EPYC).", "Our DFT code, r²SCAN single point (15 atoms, 576 k-points, spin-polarised): 4.0 min on 16 vCPUs (AMD EPYC).", "Together these used 3.9 vCPU-hours."]}}